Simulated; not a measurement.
{"formula": "Cs2PbI3Cl", "space_group": "Immm", "property": "spin–orbit splittings at the band edges", "method": {"name": "r²SCAN with spin–orbit coupling", "program": "dft", "known_error": "In our tests on 11 semiconductors with no atom heavier than tellurium, r²SCAN's split-off energies were typically 5% under the measured ones (in Carrier and Wei, arXiv:cond-mat/0403409), while its gaps are usually too narrow, and its spin splittings have had only one test against measurement (Sakano et al., arXiv:1205.3005)."}, "notes": ["The bands, and so the gap, were made self-consistent with spin–orbit coupling, with no atom moved.", "The crystal has an inversion, which with time reversal keeps every level twofold, so no band's spins are split.", "Coordinates of k are in the reciprocal axes of the conventional cell.", "The remaining notes are on the crystal's structure and ground state.", "Without spin–orbit coupling, the gap in r²SCAN+rVV10 of a halide of Tl or Pb is typically about 10% too narrow.", "With spin–orbit coupling a gap in r²SCAN+rVV10 is usually too narrow, so it needn't be nearer the real one than the gap without."], "structure": {"cell": {"a": 5.626, "b": 6.191, "c": 19.344}, "sites": [["Cs", "4i", 0, 0, 0.3616], ["Pb", "2a", 0, 0, 0], ["I", "2d", 0.5, 0, 0.5], ["I", "4i", 0, 0, 0.1662], ["Cl", "2b", 0, 0.5, 0.5]], "relaxed_in": "r²SCAN+rVV10", "starting_structure": "a calculated one from the Alexandria database"}, "values": {"r²SCAN_gap_without_the_coupling_eV": 2.24, "r²SCAN_gap_with_the_coupling_eV": 1.48, "valence_top_at": "zone-boundary point k = (0.5, 0.5, 0)", "conduction_bottom_at": "zone-boundary point k = (0.5, 0.5, 0)", "valence_spin_splitting_meV": 0, "valence_spin_splitting_coefficient_α_eV_Å": 0, "conduction_spin_splitting_meV": 0, "conduction_spin_splitting_coefficient_α_eV_Å": 0}, "ground_state": {"method": "r²SCAN+rVV10", "program": "dft", "energy_above_hull_meV_per_atom": 40, "magnetic_order": "none"}, "notes_on_the_results": {"notes": ["Without the coupling, the conduction edge at the zone-boundary point k = (0.5, 0.5, 0) has three levels within 1.20 eV. With it, the second pair of levels there lies 1.36 eV higher than the first, and the third 2.01 eV higher. The closest fit to one threefold level has a split-off energy of 1.47 eV. That doesn't count as a value, since levels so far apart may be unrelated, and fit by chance.", "Without the coupling, the valence edge isn't a threefold level that lies clear of the other bands, so it gets no split-off energy."]}, "run_times": {"this_property": ["r²SCAN single point, 2 runs (7 atoms): 11 s (32 k-points) and 27 s (144 k-points) on 4 vCPUs (Intel Xeon).", "r²SCAN single point with band energies, 2 runs (7 atoms, 32 k-points): 16 s (bands at 16 k-points) and 30 s (bands at 61 k-points) on 4 vCPUs (Intel Xeon).", "r²SCAN+SOC single point with band energies (7 atoms, 32 k-points, with a search for the band edges over many further k-points): 14 s on 16 vCPUs (Intel Xeon).", "Together these used 9.3 vCPU-minutes."]}}